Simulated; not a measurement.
{"formula": "Li2Cu2TiS4", "space_group": "I-42m", "property": "spin–orbit splittings at the band edges", "method": {"name": "r²SCAN with spin–orbit coupling", "program": "dft", "known_error": "In our tests on 11 semiconductors with no atom heavier than tellurium, r²SCAN's split-off energies were typically 5% under the measured ones (in Carrier and Wei, arXiv:cond-mat/0403409), while its gaps are usually too narrow, and its spin splittings have had only one test against measurement (Sakano et al., arXiv:1205.3005)."}, "notes": ["The bands, and so the gap, were made self-consistent with spin–orbit coupling, with no atom moved.", "Coordinates of k are in the reciprocal axes of the conventional cell.", "The remaining notes are on the crystal's structure and ground state.", "r²SCAN puts Cu's and Ag's filled d levels too high, so such a compound's gap is typically 0.6 to 1.1 eV too narrow, and can close."], "structure": {"cell": {"a": 5.501, "c": 11.268}, "sites": [["Li", "4e", 0, 0, 0.2677], ["Cu", "4c", 0, 0.5, 0], ["Ti", "2a", 0, 0, 0], ["S", "8i", 0.2379, 0.2379, 0.1153]], "relaxed_in": "r²SCAN", "starting_structure": "a calculated one, made by putting other elements into a structure from the Materials Project or the Crystallography Open Database and relaxing it with the learned potential PET-OMat"}, "values": {"r²SCAN_gap_without_the_coupling_eV": 1.84, "r²SCAN_gap_with_the_coupling_eV": 1.84, "valence_top_at": "zone-boundary point k = (0.5, 0.5, 0)", "conduction_bottom_at": "zone-boundary point k = (0, 0, 1)", "valence_spin_splitting_meV": 0, "valence_spin_splitting_coefficient_α_eV_Å": "under 0.05", "conduction_spin_splitting_meV": 0, "conduction_spin_splitting_coefficient_α_eV_Å": "under 0.05"}, "ground_state": {"method": "r²SCAN", "program": "dft", "energy_above_hull_meV_per_atom": 3, "magnetic_order": "none"}, "notes_on_the_results": {"notes": ["Without the coupling, neither edge is a threefold level that lies clear of the other bands, so no split-off energy is given.", "Spins at the valence edge: the band's two branches lie within 1 meV of each other. Near the zone-boundary point k = (0.5, 0.5, 0) they have no splitting that is linear in k, or one with a coefficient under 0.05 eV Å. The fit gives about 0.048, which is too small to be resolved here.", "Spins at the conduction edge: the band's two branches lie within 1 meV of each other. Near the zone-boundary point k = (0, 0, 1) they have no splitting that is linear in k, or one with a coefficient under 0.05 eV Å. The fit gives about 0.039, which is too small to be resolved here."]}, "run_times": {"this_property": ["r²SCAN+SOC single point with band energies (9 atoms, 75 k-points, with a search for the band edges over many further k-points): 17 s on 16 vCPUs (AMD EPYC)."]}}